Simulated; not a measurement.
{"formula": "Y4ScAl2", "space_group": "R-3m", "property": "magnetic ordering temperature, exchange couplings and magnons", "method": {"name": "r²SCAN linear response, with a classical Monte Carlo", "program": "The DFT code and UppASD 6.0.2"}, "notes": ["The spins are turned slightly, with all the electrons free to relax, and the energy is mapped on E = −Σ J e·e over pairs of unit vectors, so a positive J favours parallel spins.", "The model leaves out anisotropy, which can hold a collinear order against a small gain.", "The Curie–Weiss temperature is much rougher than an ordering temperature, and can have the wrong sign where couplings compete.", "A coupling's neighbours are the number of such pairs that an atom of its first site has, on average.", "An element's sites are numbered as they come in the structure."], "caution": "Some of these results are doubtful; see the notes after them.", "values": {"curie_temperature_K": null, "mean_field_temperature_K": null, "curie_weiss_temperature_K": 203, "model_keeps_the_order": false, "magnon_bandwidth_meV": null, "mean_spins_with_what_they_induce_μB": {"Y1": 0.6, "Sc": 1.01}, "chief_couplings": [{"pair": "Y1–Sc", "distance_Å": 3.25, "neighbours": 1, "J_meV": 20.6}, {"pair": "Y1–Sc", "distance_Å": 6.12, "neighbours": 6, "J_meV": 0.6}, {"pair": "Y1–Y1", "distance_Å": 3.38, "neighbours": 3, "J_meV": 18.5}, {"pair": "Y1–Y1", "distance_Å": 5.18, "neighbours": 6, "J_meV": -0.6}, {"pair": "Y1–Y1", "distance_Å": 6.18, "neighbours": 3, "J_meV": -1.2}, {"pair": "Y1–Y1", "distance_Å": 6.51, "neighbours": 1, "J_meV": -4.8}, {"pair": "Sc–Sc", "distance_Å": 5.18, "neighbours": 6, "J_meV": 3.2}]}, "structure": {"cell": {"a": 5.182, "c": 24.214}, "sites": [["Y", "6c", 0, 0, 0.1344], ["Y", "6c", 0, 0, 0.396], ["Sc", "3a", 0, 0, 0], ["Al", "6c", 0, 0, 0.2649]], "relaxed_in": "r²SCAN", "starting_structure": "a calculated one from the Alexandria database"}, "ground_state": {"method": "r²SCAN", "program": "dft", "energy_above_hull_meV_per_atom": 85, "magnetic_order": "ferromagnetic"}, "notes_on_the_results": {"notes": ["In this calculation it is a metal. The moment on Y2 (0.31 μB) counts as induced, and not as a spin. Induced moments are by Hirshfeld's partitioning.", "All of one atom's couplings add up to: Y1 +58.2, Sc +54.4 meV. The model fades them out between 12 and 24 Å, and each sum is of the faded ones, though the chief couplings are given whole.", "Cooled in UppASD, the model ends in a spiral with a period of about 20 Å, 1.6 meV per spin below this order. That gain is 5.4% of the cooled state's energy. In that state the Y1–Sc pairs at 3.25 Å that are parallel in this order have a mean cosine of +0.45, and the Y1–Y1 pairs at 6.51 Å that are parallel in this order have a mean cosine of −0.59.", "In a classical Monte Carlo (UppASD) the cooled state orders at 103 K, against 244 K in mean field. Since that state isn't the collinear order that was calculated, neither of its temperatures is given as a value. Couplings from small turns may not hold so far from the calculated order, so they suggest only that turning some spins would lower it. Moments this small change their size as they turn, which the model leaves out, so the temperatures may be wrong by a factor of two or more.", "The response is on a k-mesh of 500 points, with a smearing of 0.1 eV.", "A metal's distant couplings converge slowly. In our test on 142 metals of up to 16 atoms, by the force theorem, a k-mesh 1.5 times as fine, with the couplings faded out by 36 Å, changed the mean-field temperature by a median 1%. It changed those stiffnesses and magnon speeds that we would give as values by a median 3%, and one in ten by over 14%, and it reversed the order's stability against small turns in 9 of the metals.", "The remaining notes are on the crystal's structure and ground state.", "DFT often gives a metal weak moments that the real one lacks, so this one's may not be real."]}, "run_times": {"this_property": ["r²SCAN single point (7 atoms, 108 k-points, spin-polarised, light settings): 15 s on 4 vCPUs (Intel Xeon).", "r²SCAN single point with exchange couplings (7 atoms, 500 k-points, spin-polarised): 9.1 min on 8 vCPUs (Intel Xeon).", "UppASD, classical Heisenberg Monte Carlo temperature scan with the model's ground state (3 spins and 1,422 couplings per cell, supercells of some thousands of spins): 9.7 min on 2 vCPUs (AMD EPYC).", "Together these used 94 vCPU-minutes."]}}